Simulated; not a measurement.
{"formula": "PaV3O6", "space_group": "R3", "property": "orbital make-up of the electronic states", "method": {"name": "r²SCAN+U (U = 1 eV on V), with Löwdin's projections of the states", "program": "our DFT code", "known_error": "In our tests on eleven compounds of Cr to Ni, VASP's U, which acts on other orbitals than our DFT code's, gave the d states 1 to 9 points more of the valence edge, in one made the lowest empty state another band's, and moved the d states' centre up by up to 0.4 eV and the anion's p down by up to 0.6 in the five where those were compared, while another choice of orbitals often changes a share by 10 to 60% of itself."}, "notes": ["Our DFT code projects the states on free atoms' orbitals, made orthogonal by Löwdin's method, and our own script averages over energy, so counts and shares are approximate.", "A shell's centre is the mean energy of the middle 80% of its filled states, over all its element's atoms, and its marks are the means around their 10% and 90% points. Its count includes its share of the bonds, so a formally empty shell has one too.", "What a shell has below the lowest energy that is counted, as in the 2s bands of N, O and F, is left out, so its count can be short.", "Energies are from the valence-band top, and states are counted down to −12 eV. A shell may have gaps between its marks, so its centre is a mean and needn't be a level. Weight in a distant band can pull a mark far out, and the centre too.", "The U lowers the filled states of the shell that it acts on and raises the empty ones, so these figures depend on its size.", "In reality the 5f states of Pa are much changed by spin–orbit coupling and by correlation, which are left out, so their figures are only a rough guide.", "The shares of the highest filled and the lowest empty state are means over any states that are degenerate with them. Those within 0.3 eV can differ, since a flatter band nearby can outweigh that state.", "The rest of the states lies in shells that aren't named, such as most elements' outer s, or in no orbital, as between the atoms. Most metals' empty p shells aren't projected on, so their neighbours' counts and shares take in part of that weight.", "The d shell of Pa is wide enough to take in part of the neighbours' states, so its weight in the filled states can be too high.", "The remaining notes are on the crystal's structure and ground state.", "Few compounds of Pa have been made, so a missing competing phase is likelier than usual.", "In our tests on oxides, the gap in r²SCAN with a U missed measured ones by 0.5 eV on average, and was about as often too wide as too narrow.", "r²SCAN+U can choose the wrong magnetic order, or give one to a crystal that really has none."], "caution": "The crystal's structure or ground state is in some doubt; see the notes after the results.", "structure": {"cell": {"a": 5.328, "c": 14.307}, "sites": [["Pa", "3a", 0, 0, 0], ["V", "3a", 0, 0, 0.2], ["V", "3a", 0, 0, 0.5068], ["V", "3a", 0, 0, 0.7008], ["O", "9b", 0.0502, 0.3654, 0.269], ["O", "9b", 0.0163, 0.6659, 0.772]], "relaxed_in": "r²SCAN+U (U = 1 eV on V)", "starting_structure": "a calculated one from the Alexandria database"}, "values": {"filled_shells": {"Pa 6d": {"electrons_per_atom": 1.6, "centre_eV": -5.86, "lower_mark_eV": -6.9, "upper_mark_eV": -3.1}, "Pa 5f": {"electrons_per_atom": 1.6, "centre_eV": -3.65, "lower_mark_eV": -6.0, "upper_mark_eV": -0.4}, "V 3d": {"electrons_per_atom": 3.3, "centre_eV": -1.84, "lower_mark_eV": -5.9, "upper_mark_eV": -0.1}, "O 2p": {"electrons_per_atom": 4.9, "centre_eV": -4.88, "lower_mark_eV": -6.6, "upper_mark_eV": -3.3}}, "shares_within_0.3_eV_of_the_valence_band_top_percent": {"V 3d": 82, "O 2p": 11, "Pa 5f": 4, "Pa 6d": 1, "the rest": 1}, "shares_within_0.3_eV_of_the_conduction_band_bottom_percent": {"V 3d": 86, "O 2p": 7, "Pa 5f": 6, "the rest": 1}, "shares_of_the_highest_filled_state_percent": {"V 3d": 75, "O 2p": 14, "Pa 5f": 10, "the rest": 2}, "shares_of_the_lowest_empty_state_percent": {"V 3d": 89, "O 2p": 6, "Pa 5f": 2, "the rest": 2}, "other_spins_edge_below_the_valence_band_top_eV": 0.05, "other_spins_edge_above_the_conduction_band_bottom_eV": 0.61, "top_and_bottom_have_opposite_spins": false}, "ground_state": {"method": "r²SCAN+U", "program": "our DFT code", "energy_above_hull_meV_per_atom": 39, "magnetic_order": "ferrimagnetic"}, "notes_on_the_results": {"notes": ["The remaining notes are on the crystal's structure and ground state.", "The electrons with a U may settle in several states, and this is the lowest that a search found in this cell."]}, "run_times": {"this_property": ["Our DFT code, r²SCAN+U single point with density of states (10 atoms, 7×7×7 k-mesh, 13×13×13 k-mesh for the density of states, spin-polarised): 88 s on 16 vCPUs (Intel Xeon)."]}}